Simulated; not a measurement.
{"material": "amorphous Ge₂₁Sb₁₂Te₆₇", "family": "selector and phase-change alloys", "design": {"base": "Te", "second": "Ge", "second_percent": 21, "third": "Sb", "third_percent": 12, "fourth": null, "fourth_percent": 0}, "nominal_atomic_percent": {"Ge": 21.0, "Sb": 12.0, "Te": 67.0}, "method": "One cell of this glass, which learned potentials quenched from the melt and DFT then relaxed. One cell's values scatter about the glass's. The melts were cooled under a load, which was chosen to bring six trial glasses near their measured densities. So fast a quench leaves more disorder than a real glass has, and the composition may really crystallise or unmix. VASP then calculated the cells in r²SCAN+rVV10 at one k-point, without spin. A cell counts as relaxed if no force is over 0.15 eV/Å. A learned potential proposes how the ions follow a strain or a field, and directions in which it slides are pinned. That can leave one cell's modulus a fifth too high. The moduli are Voigt's averages, an upper bound. Neighbours are counted within 0.4 Å of the sum of their covalent radii but not across four-membered rings, and their means are over the atoms. The mean bond length averages each kind of bond's median. The formation energy is from the elements' crystals and molecules, whose runs had their own cutoff and k-meshes, with no correction. The electrons' responses are plain r²SCAN's. The spectrum is of independent electrons on a finer mesh, with the empty bands raised by HSE06's shift. Tauc's line is fitted where α is 100,000 to 400,000 per cm. The index is at 1550 nm, from that spectrum alone. The index leaves out the defects' absorption, below the Tauc gap or under 0.25 eV in r²SCAN. A nearly gapless cell's index can be a fifth from the others'.", "check_against_measurements": {"summary": "Against measurements on chalcogenide films and glasses, this method's mean error, and its root-mean-square error in a change, were: density 3% low and 4% (32 cases, and 1 with no value); Young's modulus 14% low and 20% (32 cases); index 7% high and 11% (18 cases); dielectric constant κ 4% high and 24% (8 cases, and 2 with no value); Tauc gap 22% low and 29% (27 cases). Over amorphous materials of all sorts, they were 1% high and 2% for 50 bond lengths, and 1% high and 13% for 53 coordination numbers. Between like materials the Tauc gap did no better than predicting no change. There were too few cases to judge dielectric constant κ. No formation energy or thermal conductivity was compared.", "properties": {"density": {"bar": "met", "least_change_taken_as_resolved": "10%"}, "Young's modulus": {"bar": "missed, with an error in a change of 20%, against a bar of 13% and 44% for predicting no change", "least_change_taken_as_resolved": "22%"}, "refractive index": {"bar": "missed, with an error in a change of 11%, against a bar of 3.5% and 22% for predicting no change", "least_change_taken_as_resolved": "13%"}, "mean bond length": {"bar": "missed, with an error in a change of 2.7% among films, against a bar of 2% and 22% for predicting no change", "least_change_taken_as_resolved": "4%"}, "mean coordination number": {"bar": "missed, with an error in a change of 13% (15% among films), against a bar of 10% and 69% for predicting no change", "least_change_taken_as_resolved": "17%"}}, "failed": {"Tauc gap, between like materials": "an error in a change of 29%, against a bar of 9% and 24% for predicting no change"}}, "atoms_in_the_cell": {"Ge": 21, "Sb": 12, "Te": 67}, "density_g_per_cm3": 5.529, "youngs_modulus_gpa": 20.956, "mean_coordination": 2.66, "mean_bond_length_angstrom": 2.801, "formation_energy_ev_per_atom": 0.045, "static_dielectric_constant": 33.712, "refractive_index": 4.745, "tauc_gap_ev": 0.586, "bulk_modulus_gpa": 15.689, "shear_modulus_gpa": 8.203, "electronic_dielectric_constant": 17.392, "hse06_gap_between_levels_at_gamma_ev": 0.803, "failures": [], "structure_from_the_learned_potential": {"cubic_cell_side_angstrom": 14.837, "positions_angstrom": {"Ge": [[8.637, 13.76, 3.495], [12.054, 9.909, 8.584], [8.695, 9.442, 9.805], [4.795, 13.65, 5.14], [12.703, 9.72, 0.724], [1.398, 12.294, 11.148], [8.537, 0.219, 14.345], [2.976, 5.81, 14.792], [14.528, 0.48, 11.538], [10.251, 12.886, 7.587], [5.392, 1.29, 1.817], [12.794, 3.533, 10.723], [3.089, 0.764, 3.62], [11.736, 4.628, 5.047], [10.731, 12.403, 11.178], [10.819, 6.205, 2.254], [6.469, 6.267, 8.843], [3.875, 14.521, 12.366], [5.415, 3.077, 13.272], [10.481, 6.911, 8.886], [13.864, 8.499, 2.589]], "Sb": [[13.587, 1.299, 5.778], [1.883, 4.776, 3.91], [14.062, 6.515, 13.75], [1.856, 3.543, 11.751], [0.132, 12.938, 3.729], [5.69, 4.493, 4.498], [9.051, 3.38, 9.69], [2.758, 5.667, 7.118], [9.374, 2.673, 2.915], [11.559, 11.032, 4.338], [2.246, 12.149, 7.987], [0.042, 6.657, 9.64]], "Te": [[4.684, 9.334, 10.355], [12.884, 12.411, 8.508], [5.148, 5.653, 13.116], [5.923, 2.385, 10.839], [6.299, 8.79, 8.107], [14.177, 13.054, 12.722], [6.449, 14.627, 11.728], [11.119, 13.765, 4.98], [12.889, 0.891, 9.494], [13.674, 0.938, 2.943], [7.297, 9.093, 12.119], [6.473, 13.631, 1.076], [1.196, 2.414, 2.331], [9.103, 11.15, 2.577], [4.609, 12.046, 2.511], [6.083, 8.682, 0.781], [8.945, 7.163, 6.59], [3.375, 8.168, 1.143], [7.577, 0.709, 7.317], [11.946, 7.678, 4.121], [10.317, 9.196, 14.455], [6.814, 11.627, 13.307], [3.441, 1.57, 14.167], [10.621, 0.611, 12.661], [8.425, 12.106, 9.778], [6.825, 1.613, 4.102], [10.324, 3.323, 12.295], [11.293, 9.698, 11.099], [14.372, 2.607, 13.161], [12.668, 12.15, 1.597], [14.58, 9.348, 13.808], [4.169, 7.061, 5.142], [1.701, 6.464, 12.297], [0.442, 6.436, 1.802], [12.116, 3.967, 2.348], [14.276, 4.054, 5.834], [4.111, 5.474, 9.577], [12.595, 6.357, 11.273], [7.49, 4.651, 7.036], [13.127, 7.759, 7.526], [9.558, 12.215, 13.726], [0.538, 3.786, 9.226], [10.943, 6.486, 14.509], [7.195, 12.531, 5.873], [10.359, 2.284, 5.526], [4.06, 4.153, 2.051], [10.039, 10.084, 6.81], [7.08, 6.107, 0.703], [3.498, 11.299, 5.573], [6.878, 10.371, 4.069], [7.315, 2.697, 0.194], [10.262, 0.286, 1.643], [3.27, 12.122, 13.142], [8.249, 6.101, 10.767], [14.206, 11.146, 6.047], [4.809, 0.063, 7.792], [11.346, 4.353, 8.358], [8.389, 6.209, 3.232], [2.146, 0.484, 10.452], [0.908, 9.938, 3.77], [9.849, 0.486, 9.048], [3.597, 3.139, 5.981], [0.5, 9.695, 10.787], [2.313, 13.713, 1.799], [1.395, 14.832, 5.771], [4.793, 12.44, 9.213], [2.237, 9.366, 8.588]]}}, "structure_relaxed_by_dft": {"cubic_cell_side_angstrom": 15.131, "positions_angstrom": {"Ge": [[8.984, 14.056, 3.664], [12.01, 10.154, 8.821], [8.64, 9.653, 9.989], [4.983, 13.922, 5.007], [13.236, 9.895, 0.842], [1.57, 12.372, 11.45], [8.858, 0.008, 14.609], [3.255, 6.3, 0.152], [14.954, 0.409, 11.722], [10.344, 13.209, 7.81], [5.542, 1.303, 1.83], [13.102, 3.546, 10.783], [3.094, 0.939, 3.779], [11.882, 4.529, 5.076], [10.735, 12.587, 11.374], [11.115, 6.145, 2.231], [6.569, 6.421, 8.928], [3.93, 14.896, 12.688], [5.521, 3.235, 13.617], [10.744, 7.031, 8.993], [14.112, 8.484, 2.707]], "Sb": [[13.877, 1.285, 5.989], [1.653, 4.841, 3.875], [14.449, 6.561, 13.925], [1.983, 3.452, 11.847], [0.72, 13.073, 4.397], [5.644, 4.782, 4.47], [9.104, 3.518, 9.828], [2.777, 5.823, 7.183], [9.547, 2.607, 2.872], [11.874, 11.271, 4.371], [2.288, 12.61, 8.364], [0.203, 6.781, 9.922]], "Te": [[4.66, 9.533, 10.347], [12.932, 12.603, 8.787], [5.321, 5.84, 13.501], [6.019, 2.46, 11.185], [6.382, 8.959, 8.16], [14.665, 13.276, 12.967], [6.471, 14.976, 12.027], [11.451, 13.943, 5.095], [13.292, 0.856, 9.804], [13.914, 0.78, 3.209], [7.074, 9.38, 12.235], [6.681, 14.017, 1.08], [1.05, 2.348, 2.457], [9.393, 11.556, 2.586], [4.781, 12.448, 2.55], [6.794, 8.723, 0.844], [9.105, 7.504, 6.743], [4.051, 8.618, 1.246], [7.745, 0.781, 7.27], [12.039, 7.764, 4.059], [10.786, 9.391, 15.125], [6.672, 11.913, 13.53], [3.464, 1.746, 14.423], [10.799, 0.71, 12.838], [8.442, 12.343, 9.898], [6.926, 1.861, 4.102], [10.509, 3.407, 12.43], [11.213, 9.859, 11.33], [14.749, 2.578, 13.255], [13.163, 12.282, 1.775], [14.951, 9.431, 14.06], [4.08, 7.264, 5.185], [1.786, 6.385, 12.479], [0.604, 6.654, 1.785], [12.395, 3.911, 2.365], [14.451, 4.056, 5.947], [4.193, 5.621, 9.632], [13.004, 6.531, 11.46], [7.655, 4.943, 7.063], [13.218, 8.046, 7.82], [9.497, 12.459, 13.901], [0.551, 3.921, 9.371], [11.179, 6.707, 14.824], [6.999, 12.351, 5.944], [10.478, 2.222, 5.502], [3.923, 4.315, 2.053], [10.134, 10.4, 6.925], [7.27, 5.945, 0.856], [3.123, 11.954, 5.642], [7.17, 10.474, 3.917], [7.373, 2.665, 0.229], [10.516, 0.077, 1.671], [3.399, 12.469, 13.521], [8.247, 6.175, 10.929], [14.377, 11.229, 6.251], [5.121, 0.13, 8.07], [11.468, 4.438, 8.447], [8.732, 5.858, 3.287], [2.302, 0.489, 10.648], [0.703, 9.701, 4.209], [9.847, 0.592, 9.104], [3.69, 3.343, 5.972], [0.512, 9.919, 10.93], [2.482, 14.052, 2.025], [1.456, 0.267, 6.091], [4.951, 12.656, 9.298], [2.138, 9.751, 8.62]]}}, "run_times": ["melt and quench on a learned NEP in LAMMPS, and an anneal on PET-MAD-S 1.6, 6 runs (100 atoms): 925 to 1,227 s each on 4 vCPUs (AMD EPYC).", "r²SCAN+rVV10 relaxation in VASP, 6 runs (100 atoms): 559 to 1,757 s each on 16 vCPUs (AMD EPYC, Intel Xeon).", "r²SCAN response to a field in VASP, 3 runs (100 atoms): 3,051 to 9,759 s each on 16 vCPUs (AMD EPYC).", "r²SCAN+rVV10 force constants in VASP, 3 runs (100 atoms): 702 to 810 s each on 16 vCPUs (AMD EPYC).", "r²SCAN+rVV10 elastic constants in VASP, 6 runs (100 atoms): 951 to 1,652 s each on 16 vCPUs (AMD EPYC, Intel Xeon).", "HSE06 levels in VASP, 4 runs (100 atoms): 208 to 315 s each on 16 vCPUs (AMD EPYC, Intel Xeon).", "r²SCAN optical spectrum in VASP, 4 runs (100 atoms): 721 to 1,848 s each on 16 vCPUs (AMD EPYC).", "r²SCAN response to a field in VASP, with no result: 64 s on 16 vCPUs (Intel Xeon)."]}